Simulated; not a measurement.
{"formula": "Ra2CeUO6", "space_group": "Fm-3m", "property": "magnetic ground state among collinear orders", "method": {"name": "r²SCAN+U (U = 1 eV on Ce and 1 eV on uranium)", "program": "dft", "known_error": "On oxides and halides of Ce and uranium we have tested it on only two measured magnets, which are too few to give its error."}, "notes": ["The moments are spins alone, and a site's is that within a sphere whose radius is about 0.4 of its atom's shortest bond.", "The values with spin–orbit coupling rest on a further run, with no atom moved and the spins started along c. All the others leave it out. A small change in Ce's spin doesn't show that the coupling matters little.", "Nearly all the compounds of Ra from which the hull is built are copies of like elements' compounds, so a missing competing phase is likelier than usual.", "The moments on uranium are the spins alone, without the orbital moment, which opposes the spin and is usually as large or larger. The real moments on uranium, and their order, may be quite different, or they may vanish.", "The electrons with a U may settle in several states, and this is the lowest that a search found in this cell. The moment on Ce is the spin alone, without the orbital moment, which opposes the spin and is usually larger.", "In our tests on UO₂, CeO₂ and CeF₃, the gap in r²SCAN+U was about 1 to 3 eV too narrow (against the measured gaps in Chen and Kaltsoyannis, J. Phys. Chem. C 126, 11426, 2022; Lukens et al., Chemical Science, 2023; and Itoh et al., Journal of Luminescence, 2009).", "With spin–orbit coupling a gap in r²SCAN+U is usually too narrow, so it needn't be nearer the real one than the gap without."], "caution": "Some of these results are doubtful; see the notes after them.", "structure": {"cell": {"a": 9.004}, "sites": [["Ra", "8c", 0.25, 0.25, 0.25], ["Ce", "4a", 0, 0, 0], ["U", "4b", 0.5, 0.5, 0.5], ["O", "24e", 0.261, 0, 0]], "relaxed_in": "r²SCAN+U (U = 1 eV on Ce and 1 eV on uranium)", "starting_structure": "a guess, made by putting other elements into another crystal's structure, with its cell estimated from like compounds, by learned potentials and a fit to DFT's volumes"}, "values": {"magnetic_order": "ferrimagnetic", "kind_of_order_is_decided_in_this_method": true, "net_moment_μB_per_formula_unit": 0.0, "site_moments_μB": {"Ce": 0.94, "U": -0.9}, "with_spin_orbit": {"sizes_of_spin_moments_μB": {"Ce": 0.93, "U": 0.84}}, "without_it_on_the_same_k_points": {"sizes_of_spin_moments_μB": {"Ce": 0.94, "U": 0.9}}, "list_of_orders": [{"order": "the ground state's order (spins opposed in none of the U–U pairs at 6.37 Å and all of the Ce–U pairs at 4.50 Å)", "energy_meV_per_magnetic_atom": -4.3}, {"order": "spins opposed in 2/3 of the U–U pairs at 6.37 Å and 2/3 of the Ce–U pairs at 4.50 Å", "energy_meV_per_magnetic_atom": -2.8}, {"order": "spins opposed in half of the U–U pairs at 6.37 Å and half of the Ce–U pairs at 4.50 Å", "energy_meV_per_magnetic_atom": -2.4}, {"order": "parallel spins", "energy_meV_per_magnetic_atom": 0}]}, "ground_state": {"method": "r²SCAN+U", "program": "dft", "energy_above_hull_meV_per_atom": 0}, "notes_on_the_results": {"notes": ["By their coarse meshes of k-points, the list's energies can be several meV off.", "Spins are opposed in all of the Ce–U pairs at 4.50 Å and in none of the Ce–Ce pairs at 6.37 Å.", "This is the lowest state found from six collinear starts. The list's distances and energies, per Ce or U atom, are from rougher runs with fewer k-points, on the structure relaxed from parallel spins. With the full k-points, and relaxed only where that promised a gain, this state lies 4.3 meV per Ce or U atom below parallel spins. Relaxing this order promised next to no gain, so its structure is the one to which the parallel start relaxed. The list leaves out further states, from −1.6 up."]}}